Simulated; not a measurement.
{"fragment": "CHCHO", "formula": "C2H2O", "face": "W(110)", "about": "Part of a network of reactions for the thermal atomic layer deposition of W on itself. The slab was cut from the crystal at rev-vdW-DF2's lattice (a = 3.172 Å), and is 6.7 Å thick, with its lowest 50% of atoms held. In rev-vdW-DF2's tests of this slab with Cl, CO and an adatom, a finer k-mesh than the energies' moved an energy of adsorption by up to 0.04 eV (2.1%), a wider cell (where the site was the same) by 0.010 eV (0.5%), and more held layers by 0.02 eV (0.8%), where the percentages are of those energies' mean size.", "method": "Plane-wave PAW DFT. rev-vdW-DF2 made the structures and vibrations, from starts that learned potentials proposed, and r²SCAN+rVV10, optB88-vdW and RPBE are single points on those structures. optB88-vdW is close kin to rev-vdW-DF2, so their agreement shows little, and RPBE has no dispersion, so it binds large fragments too weakly. A star marks what is adsorbed. Each fragment is alone in its cell on a clean face, where a film that grows is crowded and rough. Energies are electronic, with no zero-point energy unless they say so. The slab is W64, with its lowest 32 atoms held, in a cell of 1.14 nm² by 22.5 Å, with a dipole correction. Its k-mesh is 3×3 for structures and 3×3 for energies, which are extrapolated from a Gaussian smearing of 0.2 eV. Each energy had a search for lower electronic states. rev-vdW-DF2's also tested for a magnet, and the other methods have spin only where it found one. Free molecules and solids were relaxed in rev-vdW-DF2 too, in cells and meshes of their own, and each method has one cutoff for them and the slab. Atoms count as bonded within 1.22 times the sum of their covalent radii plus 0.1 Å, and hollows of different stacking aren't told apart. Wavenumbers are with the slab held still, so by the reduced mass the stretch of a bond to one of its atoms is too low, by up to about half where that atom is much the lighter.", "search": "The learned potential PET-MAD relaxed 112 starts, which were made by docking it at random sites. It then tried 64 changes to the lowest. Another learned potential relaxed 144 more starts. DFT relaxed 5 of the proposed structures.", "known_errors": ["Against 9 binding energies of H, O and small molecules on Ru, Rh and Ir, derived from measurements, the mean absolute error was 0.33 eV (29% of the mean size) in rev-vdW-DF2, 0.49 (43%) in r²SCAN+rVV10, 0.33 (29%) in optB88-vdW and 0.29 (25%) in RPBE. In rev-vdW-DF2, all of them were too strong. RPBE's error is mostly that of NH₃ and two alkanes, which it binds too weakly or not at all. In rev-vdW-DF2, 7 differences between them of over 0.2 eV (0.61 on average) were 25% off, and 100% had the right sign. So rev-vdW-DF2 missed our pass mark (0.2 eV and 25%, with differences under 50% off and 85% right in sign). Trends between faces are barely tested. No measured case had a halogen, a precursor or a large ligand, or was on Mo or a compound.", "A random 75 early fragments were searched again, about three times as hard and from another seed. In rev-vdW-DF2 that found a state over 0.1 eV lower (3% of a mean formation energy) in 6 of them, by at most 0.8 eV. The larger ones among them had had about 50 to 65 starts on PET-MAD, where later ones have 112."], "first_starts_that_became_something_else_on_PET-MAD": {"C2H2* + O*": 22, "CHCO* + H*": 1}, "formation_energy_eV": {"reaction": "2 CH4(g) + H2O(g) → CHCHO* + 4 H2(g)", "rev-vdW-DF2": 0.74, "r²SCAN+rVV10": 0.76, "optB88-vdW": 0.8, "RPBE": 1.86, "range": "1.12 eV, 108% of their mean size (0.06 eV without RPBE)", "signs": "agree"}, "in_rev-vdW-DF2": {"bonded": "C to 3 W; C to 2 W; O to 2 W", "bonds_to_the_slab_Å": {"C1–W(s)": [2.14, 2.25, 2.35], "C3–W(s)": [2.32, 2.49], "O5–W(s)": [2.04, 2.29]}, "own_bonds_Å": {"C1–H2": 1.11, "C1–C3": 1.46, "C3–H4": 1.1, "C3–O5": 1.43}, "bader_charge_e": -1.51, "bader_charges_e": {"C1": -0.77, "H2": 0.07, "C3": 0.18, "H4": 0.07, "O5": -1.05}, "work_function_eV": {"clean": 5.02, "with_it": 4.73}, "d_band_centre_of_the_bonded_atoms_when_clean_eV": 0.0, "largest_move_of_a_slab_atom_Å": 0.12, "wavenumbers_cm-1": "171 215 273 346 452 494 549 668 820 843 1037 1114 1257 2861 3012", "poses_and_their_eV_above_it_on_the_structures_mesh": [["C to 3 W; C to 2 W; O to 2 W", 0.0], ["C to 2 W; C to 1 W; O to 2 W", 0.01], ["C to 3 W; C to 1 W; O to 2 W", 0.17]], "structure_Å": "C1 0.00 0.00 1.52; H2 0.67 -0.35 2.33; C3 -1.00 1.00 1.90; H4 -0.91 1.58 2.82; O5 -2.32 0.49 1.71; W(s) -1.60 -0.97 0.11; W(s) 1.18 -0.94 0.01; W(s) 0.22 1.69 0.05; W(s) -2.56 1.70 0.09"}, "run_times": ["a search for a fragment's poses with the learned potential PET-MAD (69 atoms): 256 s on 16 vCPUs (Intel Xeon).", "relaxations with a learned potential, and not DFT (69 atoms): 19 s on one shared H100.", "rev-vdW-DF2 relaxation of a slab, 6 runs (64 to 69 atoms): 78 to 444 s each on 16 vCPUs (AMD EPYC, Intel Xeon).", "rev-vdW-DF2 single point on a slab, with a search for lower electronic states, 4 runs (64 to 69 atoms): 35 to 364 s each on 16 vCPUs (AMD EPYC, Intel Xeon).", "r²SCAN+rVV10 single point on a slab, with a search for lower electronic states, 2 runs (64 to 69 atoms): 168 to 196 s each on 16 vCPUs (AMD EPYC, Intel Xeon).", "optB88-vdW single point on a slab, with a search for lower electronic states, 2 runs (64 to 69 atoms): 46 to 75 s each on 16 vCPUs (AMD EPYC).", "RPBE single point on a slab, with a search for lower electronic states, 2 runs (64 to 69 atoms): 36 to 64 s each on 16 vCPUs (AMD EPYC).", "rev-vdW-DF2 force constants of an adsorbate by finite differences in the DFT code (69 atoms): 1,866 s on 16 vCPUs (Intel Xeon)."]}